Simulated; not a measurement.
{"formula": "MgMnPd14", "space_group": "P4/mmm", "property": "orbital make-up of the electronic states", "method": {"name": "r²SCAN, with Löwdin's projections of the states", "program": "our DFT code", "known_error": "In our tests on 61 crystals, our DFT code and VASP agreed within 0.05 eV on a centre and 1 point on a share nine times in ten, but another choice of orbitals often changes a share by 10 to 60% of itself, and typically moves a centre by 0.1 eV, or by 0.3 for an early metal's d and 0.7 for a metal's p."}, "notes": ["Our DFT code projects the states on free atoms' orbitals, made orthogonal by Löwdin's method, and our own script averages over energy, so counts and shares are approximate.", "A shell's centre is the mean energy of the middle 80% of its filled states, over all its element's atoms, and its marks are the means around their 10% and 90% points. Its count includes its share of the bonds, so a formally empty shell has one too.", "Energies are from the Fermi level, and states are counted down to −12 eV. A shell may have gaps between its marks, so its centre is a mean and needn't be a level. Weight in a distant band can pull a mark far out, and the centre too.", "Densities of states are of both spins, and are converged to about 5%, except beside narrow peaks and in dips. Those at the Fermi level are averaged over about 0.1 eV, so beside a steep edge they take in its tail.", "The rest of the states lies in shells that aren't named, such as most elements' outer s, or in no orbital, as between the atoms. Most metals' empty p shells aren't projected on, so their neighbours' counts and shares take in part of that weight.", "The remaining notes are on the crystal's structure and ground state.", "r²SCAN can give a metal moments that are too large, or that the real one lacks, and can choose the wrong order."], "structure": {"cell": {"a": 5.519, "c": 7.856}, "sites": [["Mg", "1a", 0, 0, 0], ["Mn", "1c", 0.5, 0.5, 0], ["Pd", "1b", 0, 0, 0.5], ["Pd", "1d", 0.5, 0.5, 0.5], ["Pd", "2e", 0, 0.5, 0.5], ["Pd", "2f", 0, 0.5, 0], ["Pd", "8r", 0.2508, 0.2508, 0.2472]], "relaxed_in": "r²SCAN", "starting_structure": "a calculated one from the Alexandria database"}, "values": {"filled_shells": {"Mn 3d": {"electrons_per_atom": 5.4, "centre_eV": -2.88, "lower_mark_eV": -4.7, "upper_mark_eV": -1.0}, "Pd 4d": {"electrons_per_atom": 9.3, "centre_eV": -2.56, "lower_mark_eV": -4.6, "upper_mark_eV": -0.6}}, "states_at_the_fermi_level_per_eV_per_atom": 1.01, "mean_states_per_eV_per_atom_in_ranges_from_the_fermi_level": {"−1.5 to 0 eV": 1.68, "−0.3 to 0 eV": 1.34, "0 to 0.3 eV": 0.73, "0 to 1.5 eV": 0.4}, "shares_at_the_fermi_level_percent": {"Pd 4d": 91, "Mn 3d": 1, "the rest": 8}, "states_at_the_fermi_level_per_eV_per_atom_of_its_element": {"Mn 3d": 0.097, "Pd 4d": 1.06}}, "ground_state": {"method": "r²SCAN", "program": "our DFT code", "energy_above_hull_meV_per_atom": 8, "magnetic_order": "ferromagnetic"}, "notes_on_the_results": {"notes": ["Within 1.5 eV of the Fermi level the density of states, per eV and atom and averaged over about 0.1 eV, is highest (2.10) at −1.40 eV. Within 1.5 eV of the Fermi level it is lowest (0.25) at the upper end of that range."]}, "run_times": {"this_property": ["Our DFT code, r²SCAN single point with density of states (16 atoms, 245 k-points, 1,296-point k-mesh for the density of states, spin-polarised): 51 s on 16 vCPUs (AMD EPYC)."]}}